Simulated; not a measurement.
{"formula": "Ca3Cu2Sb3", "space_group": "Cmcm", "property": "optical response and colour of a metal", "method": {"name": "r²SCAN", "program": "dft", "known_error": "In our tests on 21 metals, its reflectance near 633 nm missed the measured one by 4 percentage points in the median, but by 19 to 28 in copper, TiN and AuAl₂, and in an earlier test by 38 in VN."}, "notes": ["The spectrum is that of independent particles, without local fields or spin–orbit coupling. The free electrons' damping isn't calculated, but taken as 0.1 eV. The transitions between bands are smeared by 0.1 eV, and their lifetimes, which would smooth peaks and dips, are left out.", "A reflectance is a flat surface's at normal incidence, and the colour is that of its mirror reflection in daylight. They and ε are means over polarisations. The film is free-standing and has that mean ε, and the sunlight is AM1.5G. The sphere is far smaller than the wavelength, and a value for a range is a mean over photon energy.", "r²SCAN puts the filled d bands of Cu too high, so any transitions from them begin too low, in a true metal by some tenths of an eV.", "The lowest plasmon is taken as the first energy at which ε₁ rises through zero with an ε₂ under 2, or under 5 if that zero is sharp. The strongest peak of energy loss can lie far higher. Over 8 eV ε₁ often grazes zero, so the plasmon can be many eV wide, and another zero could have counted. Its energy hasn't been tested against measurement."], "structure": {"cell": {"a": 4.426, "b": 11.565, "c": 15.286}, "sites": [["Ca", "4c", 0, 0.1556, 0.25], ["Ca", "8f", 0, 0.4237, 0.1035], ["Cu", "8f", 0, 0.2637, 0.6013], ["Sb", "4c", 0, 0.8602, 0.25], ["Sb", "8f", 0, 0.1354, 0.0488]], "relaxed_in": "r²SCAN", "starting_structure": "a calculated one from the Alexandria database"}, "values": {"unscreened_plasma_energy_of_free_electrons_eV": 2.52, "least_unscreened_plasma_energy_over_polarisations_eV": 2.25, "polarisation_of_plasmon_and_onset": "along a", "lowest_plasmon_eV": 13.33, "interband_onset_eV": null, "reflectance_percent": {"450 nm": 45, "550 nm": 37, "633 nm": 38, "650 nm": 38}, "permittivity_at_633_nm": {"ε1": 9.4, "ε2": 10}, "interband_ε2": {"0.5 eV": 11, "0.75 eV": 7.6, "1 eV": 9.5, "1.25 eV": 9.2, "1.5 eV": 11, "2 eV": 10, "3 eV": 15, "5 eV": 7.2}, "colour_CIELAB": {"L*": 68, "a*": 3, "b*": -7, "C*": 8}, "sunlight_absorbed_by_an_opaque_piece_percent": 60, "daylight_through_a_10_nm_film_percent": 36, "width_of_hyperbolic_range_eV": 0.0, "absorption_of_a_small_sphere_in_water_um2_per_um3": {"400 to 700 nm": 10, "700 to 1350 nm": 5.4}, "mean_interband_ε2_from_800_to_2500_nm": 9.3}, "ground_state": {"method": "r²SCAN", "program": "dft", "energy_above_hull_meV_per_atom": 91, "magnetic_order": "none"}, "notes_on_the_results": {"notes": ["The free electrons' plasma energy is 2.52 eV (3.0 along a, 2.3 along b and 2.3 along c). The plasmon is given for light polarised along a, where the crystal conducts best. That polarisation's ε₁ first rises through zero at 0.80 eV, but with an ε₂ of 5.2 that is too damped to count as a plasmon. The lowest zero that is sharp, or has little loss, is the plasmon at 13.33 eV.", "Up to 8 eV, the mean ε₂ of the transitions between bands has a local peak of 16 at 2.8 eV. For light polarised along a, the ε₂ of the transitions between bands is already over 1 at 0.3 eV, the lowest energy that is looked at, so no onset is given. A clear window, in which it stays under 1 just above the plasmon, is looked for only where the plasmon lies under 5 eV.", "At 633 nm, depending on the polarisation, it reflects 36% along a, 37% along b and 41% along c, a contrast of 6 points by the unrounded values.", "Between 0.5 and 5 eV, a small sphere of it in water absorbs with its most prominent peak at 0.74 eV, where its cross-section for each volume is 8.0 μm² per μm³ and ε is −2.9 + 5.8i for the polarisation that absorbs most. By 5 eV that cross-section has risen further, to 69. The sphere's plasmon needs ε₁ near −3.5 and a small ε₂.", "From 0.42 eV to 0.79 eV, ε₁ is negative for one polarisation and positive for another. But to count as hyperbolic it has to be larger in size than ε₂ in both, and no such range is 0.05 eV wide. Within that stretch it comes nearest at 0.75 eV, where ε is −2.4 + 5.7i along a, 3.1 + 8.2i along b and 4.8 + 13i along c."]}, "run_times": {"this_property": ["r²SCAN single point with independent-particle optics (16 atoms, 160 k-points, 40-point k-mesh for the optics, 253 bands, k·p interpolation between the k-points): 69 s on 16 vCPUs (Intel Xeon)."]}}